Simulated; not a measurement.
{"material": "amorphous Ti₃₆Zr₂₇Ta₂₄Al₁₃ oxide", "family": "amorphous high-κ oxides", "design": {"base": "Ti", "second": "Zr", "second_percent": 27, "third": "Al", "third_percent": 13, "fourth": "Ta", "fourth_percent": 24, "nitrogen": 0}, "nominal_atomic_percent": {"Al": 4.26, "O": 67.27, "Ta": 7.86, "Ti": 11.78, "Zr": 8.84}, "method": "One cell of this glass, which learned potentials quenched from the melt and DFT then relaxed. One cell's values scatter about the glass's. Springs kept the hot anions from pairing. So fast a quench leaves more disorder than a real glass has, and the composition may really crystallise or unmix. VASP then calculated the cells in r²SCAN+rVV10 at one k-point, without spin. A cell counts as relaxed if no force is over 0.15 eV/Å. A learned potential proposes how the ions follow a strain or a field, and directions in which it slides are pinned. That can leave one cell's modulus a fifth too high. The moduli are Voigt's averages, an upper bound. Neighbours are counted within 1.32 times the cation's usual distance to its three nearest anions, and their means are over the cations. The mean bond length averages each kind of bond's median. The formation energy is from the elements' crystals and molecules, whose runs had their own cutoff and k-meshes, with no correction. The electrons' responses are plain r²SCAN's. The spectrum is of independent electrons on a finer mesh, with the empty bands raised by HSE06's shift. Tauc's line is fitted where α is 30,000 to 200,000 per cm, and no gap is given where it ends well below the cells' lowest transitions. The index is at 633 nm, from ε∞ in a finite field, with that spectrum's dispersion.", "check_against_measurements": {"summary": "Against measurements on dense films and bulk glasses of oxides and oxynitrides, this method's mean error, and its root-mean-square error in a change, were: density 1% low and 5% (45 cases); Young's modulus 18% low and 21% (29 cases); index 1% high and 3% (34 cases); dielectric constant κ 3% low and 37% (76 cases); Tauc gap 13% low and 23% (31 cases, and 1 with no value). Over amorphous materials of all sorts, they were 1% high and 2% for 50 bond lengths, and 1% high and 13% for 53 coordination numbers. No formation energy or thermal conductivity was compared.", "properties": {"density": {"bar": "met", "least_change_taken_as_resolved": "12%"}, "Young's modulus": {"bar": "missed, with an error in a change of 21% (23% among films), against a bar of 11% and 64% for predicting no change", "least_change_taken_as_resolved": "26%"}, "refractive index": {"bar": "missed, with an error in a change of 4.1% among films, against a bar of 3.5% and 19% for predicting no change", "least_change_taken_as_resolved": "7%"}, "dielectric constant κ": {"bar": "missed, with an error in a change of 37% (45% among films), against a bar of 15% and 90% for predicting no change", "least_change_taken_as_resolved": "57%"}, "Tauc gap": {"bar": "missed, with an error in a change of 23%, against a bar of 9% and 39% for predicting no change", "least_change_taken_as_resolved": "26%"}, "mean bond length": {"bar": "missed, with an error in a change of 2.7% among films, against a bar of 2% and 22% for predicting no change", "least_change_taken_as_resolved": "4%"}, "mean coordination number": {"bar": "missed, with an error in a change of 13% (15% among films), against a bar of 10% and 69% for predicting no change", "least_change_taken_as_resolved": "17%"}}}, "atoms_in_the_cell": {"Al": 4, "O": 66, "Ta": 8, "Ti": 11, "Zr": 9}, "density_g_per_cm3": 5.663, "youngs_modulus_gpa": 111.535, "mean_coordination": 5.719, "mean_bond_length_angstrom": 1.998, "formation_energy_ev_per_atom": -3.326, "bulk_modulus_gpa": 123.407, "shear_modulus_gpa": 41.329, "failures": [], "structure_from_the_learned_potential": {"cubic_cell_side_angstrom": 10.532, "positions_angstrom": {"Al": [[4.252, 0.067, 6.438], [9.826, 6.871, 1.208], [4.938, 2.872, 4.826], [8.456, 10.141, 6.729]], "O": [[7.973, 1.319, 6.464], [4.87, 1.795, 6.225], [9.593, 2.698, 8.958], [2.496, 10.498, 6.125], [0.819, 7.575, 4.91], [4.21, 4.247, 1.864], [6.587, 6.66, 6.639], [5.292, 2.279, 3.151], [2.219, 1.033, 0.93], [3.001, 6.327, 6.395], [6.862, 9.453, 7.405], [1.198, 9.217, 8.014], [5.546, 9.697, 2.322], [0.528, 6.558, 7.074], [5.475, 6.502, 1.558], [3.915, 9.53, 10.126], [9.575, 10.309, 0.195], [0.65, 4.765, 4.3], [0.099, 2.211, 6.303], [7.789, 9.045, 5.265], [6.9, 3.685, 7.344], [4.402, 8.674, 6.949], [2.935, 6.023, 3.512], [6.531, 4.798, 3.042], [4.606, 5.143, 7.997], [3.044, 2.823, 4.495], [1.737, 1.801, 8.73], [1.718, 3.673, 1.621], [9.968, 2.017, 1.05], [4.701, 0.374, 8.186], [8.118, 6.733, 1.219], [4.52, 2.745, 8.916], [1.223, 9.281, 0.135], [9.234, 8.051, 8.005], [8.556, 9.098, 2.437], [2.961, 8.474, 4.507], [4.369, 2.059, 0.659], [7.396, 1.514, 1.042], [0.886, 1.89, 3.199], [5.952, 7.189, 9.204], [3.076, 4.594, 9.929], [6.98, 9.657, 10.486], [4.641, 4.65, 4.835], [8.976, 3.071, 4.089], [2.046, 4.059, 7.077], [10.261, 7.316, 10.078], [8.22, 3.814, 1.731], [6.241, 4.6, 10.228], [8.277, 5.559, 8.831], [0.148, 7.612, 2.514], [3.036, 8.623, 2.05], [10.351, 5.194, 1.254], [8.934, 6.693, 4.596], [7.672, 0.867, 3.363], [5.176, 9.969, 5.005], [2.102, 6.617, 1.065], [0.561, 9.949, 3.438], [2.706, 7.189, 9.014], [7.032, 1.508, 9.047], [5.469, 7.394, 4.223], [6.765, 3.117, 4.908], [3.116, 0.506, 3.44], [0.721, 4.91, 9.145], [9.429, 4.584, 6.596], [9.195, 0.082, 8.394], [10.022, 10.081, 5.705]], "Ta": [[4.913, 5.836, 3.216], [10.271, 9.146, 9.127], [7.226, 2.647, 2.982], [8.359, 3.052, 6.0], [6.429, 5.665, 8.234], [7.214, 10.205, 1.792], [6.087, 8.33, 5.804], [8.686, 1.404, 9.946]], "Ti": [[0.666, 2.972, 7.919], [7.028, 5.406, 1.282], [4.081, 9.581, 3.466], [9.894, 6.232, 8.52], [1.513, 5.036, 0.408], [2.667, 8.22, 0.109], [1.93, 7.558, 3.131], [10.234, 5.907, 5.436], [5.829, 2.165, 7.855], [2.837, 5.527, 8.162], [4.595, 3.856, 0.102]], "Zr": [[5.724, 9.158, 9.056], [2.187, 8.182, 6.489], [3.374, 1.072, 9.688], [2.559, 4.673, 5.158], [10.27, 3.524, 2.461], [9.557, 8.643, 4.156], [0.521, 0.337, 1.611], [3.156, 2.308, 2.399], [1.027, 0.778, 5.001]]}}, "structure_relaxed_by_dft": {"cubic_cell_side_angstrom": 10.51, "positions_angstrom": {"Al": [[4.234, 0.081, 6.423], [9.816, 6.856, 1.19], [4.941, 2.869, 4.812], [8.418, 10.124, 6.723]], "O": [[7.914, 1.318, 6.474], [4.855, 1.797, 6.204], [9.53, 2.7, 8.931], [2.481, 10.495, 6.108], [0.814, 7.544, 4.898], [4.213, 4.24, 1.848], [6.581, 6.634, 6.614], [5.295, 2.284, 3.14], [2.204, 1.041, 0.923], [3.017, 6.307, 6.373], [6.834, 9.426, 7.393], [1.202, 9.203, 8.004], [5.539, 9.67, 2.291], [0.56, 6.545, 7.057], [5.47, 6.508, 1.529], [3.897, 9.516, 10.102], [9.54, 10.259, 0.229], [0.648, 4.745, 4.27], [0.024, 2.233, 6.297], [7.771, 9.02, 5.261], [6.887, 3.692, 7.34], [4.374, 8.664, 6.932], [2.935, 6.011, 3.49], [6.538, 4.81, 3.032], [4.598, 5.123, 7.991], [3.04, 2.811, 4.48], [1.701, 1.833, 8.713], [1.719, 3.662, 1.614], [9.956, 2.001, 1.041], [4.695, 0.372, 8.166], [8.109, 6.74, 1.18], [4.475, 2.728, 8.879], [1.222, 9.261, 0.132], [9.203, 8.02, 7.998], [8.538, 9.048, 2.455], [2.951, 8.453, 4.498], [4.371, 2.038, 0.651], [7.372, 1.531, 1.059], [0.88, 1.878, 3.195], [5.932, 7.176, 9.185], [3.066, 4.573, 9.906], [6.999, 9.675, 10.448], [4.637, 4.644, 4.817], [8.963, 3.05, 4.089], [2.036, 4.043, 7.044], [10.269, 7.281, 10.044], [8.218, 3.822, 1.731], [6.23, 4.585, 10.198], [8.257, 5.55, 8.842], [0.146, 7.603, 2.502], [3.039, 8.594, 2.04], [10.337, 5.186, 1.254], [8.91, 6.67, 4.588], [7.669, 0.846, 3.365], [5.165, 9.959, 4.998], [2.096, 6.596, 1.063], [0.584, 9.918, 3.463], [2.684, 7.155, 8.993], [7.004, 1.531, 9.044], [5.447, 7.394, 4.201], [6.763, 3.115, 4.9], [3.131, 0.496, 3.404], [0.717, 4.87, 9.104], [9.421, 4.606, 6.615], [9.159, 0.076, 8.395], [9.986, 10.064, 5.718]], "Ta": [[4.916, 5.831, 3.191], [10.252, 9.123, 9.122], [7.226, 2.64, 2.973], [8.359, 3.043, 6.009], [6.423, 5.639, 8.216], [7.218, 10.177, 1.799], [6.067, 8.312, 5.798], [8.661, 1.391, 9.944]], "Ti": [[0.628, 3.013, 7.92], [7.025, 5.406, 1.261], [4.086, 9.551, 3.458], [9.867, 6.216, 8.469], [1.51, 5.019, 0.397], [2.668, 8.193, 0.107], [1.92, 7.542, 3.123], [10.226, 5.89, 5.416], [5.812, 2.164, 7.837], [2.828, 5.496, 8.133], [4.592, 3.831, 0.086]], "Zr": [[5.711, 9.141, 9.061], [2.206, 8.164, 6.486], [3.341, 1.071, 9.661], [2.565, 4.661, 5.131], [10.26, 3.516, 2.459], [9.54, 8.621, 4.167], [0.525, 0.316, 1.626], [3.163, 2.303, 2.387], [0.999, 0.796, 5.015]]}}, "run_times": ["melt and quench on the learned potential PET-MAD-S 1.6 (with VASP's single points, to correct its pressure), 6 runs (98 to 101 atoms): 6,757 to 7,482 s each on 4 vCPUs (AMD EPYC).", "r²SCAN+rVV10 relaxation in VASP, 6 runs (98 to 101 atoms): 477 to 7,625 s each on 16 vCPUs (AMD EPYC).", "r²SCAN response to a field in VASP, 4 runs (100 to 101 atoms): 2,042 to 2,619 s each on 16 vCPUs (AMD EPYC).", "r²SCAN+rVV10 force constants in VASP, 4 runs (100 to 101 atoms): 539 to 791 s each on 16 vCPUs (AMD EPYC).", "r²SCAN+rVV10 elastic constants in VASP, 6 runs (98 to 101 atoms): 973 to 1,561 s each on 16 vCPUs (AMD EPYC, Intel Xeon).", "HSE06 levels in VASP, 4 runs (100 to 101 atoms): 219 to 470 s each on 16 vCPUs (AMD EPYC).", "r²SCAN optical spectrum in VASP, 4 runs (100 to 101 atoms): 872 to 1,136 s each on 16 vCPUs (AMD EPYC)."]}